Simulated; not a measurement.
{"formula": "NaSi3BO8", "space_group": "P-1", "property": "the elastic constants, and the bulk, shear and Young's moduli, in HSE06", "method": {"name": "small strains in HSE06, starting from the crystal as relaxed in HSE06", "program": "dft", "run_in": "HSE06", "as_run": ["The DFT code strained the relaxed crystal in HSE06. Its stresses are corrected for a coarse k-mesh by runs of r²SCAN."], "by_quantity": ["bulk modulus: HSE06, Hill's mean"], "in_general": "The crystal is relaxed in HSE06, with D3 dispersion if its ground state is in HSE06+D3 or has layers, chains or molecules, and strained slightly along each independent direction, in its magnetic order. Each cell's atoms are relaxed on a coarse k-mesh, and r²SCAN's change of stress on a fine one corrects for that, except in magnetic, correlated or nearly gapless insulators. The moduli are Hill's means at 0 K. The DFT code relaxes the crystal and each strained cell's atoms, and gives the stresses. Our own scripts combine them and fit the constants."}, "notes": ["The DFT code strained the relaxed crystal in HSE06. Its stresses are corrected for a coarse k-mesh by runs of r²SCAN."], "structure": {"cell": {"a": 6.828, "b": 7.231, "c": 7.465, "alpha": 115.01, "beta": 100.8, "gamma": 106.96}, "sites": [["Na", "2i", 0.1324, 0.263, 0.2499], ["Si", "2i", 0.2098, 0.8171, 0.1974], ["Si", "2i", 0.321, 0.8069, 0.602], ["Si", "2i", 0.3554, 0.5533, 0.8234], ["B", "2i", 0.2223, 0.176, 0.8513], ["O", "2i", 0.0046, 0.1443, 0.8708], ["O", "2i", 0.2075, 0.7111, 0.3509], ["O", "2i", 0.2125, 0.948, 0.7443], ["O", "2i", 0.2356, 0.6552, 0.9843], ["O", "2i", 0.2737, 0.2888, 0.7352], ["O", "2i", 0.2764, 0.5791, 0.6159], ["O", "2i", 0.3821, 0.3062, 0.0703], ["O", "2i", 0.4167, 0.0607, 0.3245]], "relaxed_in": "HSE06", "starting_structure": "a measured one from the Crystallography Open Database"}, "values": {"bulk_modulus_in_HSE06_in_GPa": 73, "shear_modulus_in_HSE06_in_GPa": 50, "Young's_modulus_in_HSE06_in_GPa": 122}, "notes_on_the_results": {"notes": ["Elastic constants in GPa (atoms relaxed under strains of about 1%, x along a and y in the plane of a and b): C₁₁ = 227, C₁₂ = 12.3, C₁₃ = 48.8, C₂₂ = 169, C₂₃ = 41.6, C₃₃ = 114, C₄₄ = 59.8, C₅₅ = 40.3, C₆₆ = 38.2, C₁₄ = −0.4, C₁₅ = 14.8, C₁₆ = 5.5, C₂₄ = −34.8, C₂₅ = 5.5, C₂₆ = −14.1, C₃₄ = −22.8, C₃₅ = 5.0, C₃₆ = 6.1, C₄₅ = −0.1, C₄₆ = 6.4, C₅₆ = −2.6.", "A polycrystal, by Hill's mean: bulk modulus 73.1 GPa, shear modulus 49.9 GPa, Young's modulus 122 GPa, Poisson's ratio 0.22.", "Held at HSE06's lattice and not its own, and with its atoms relaxed, r²SCAN gives a bulk modulus of 71.3 GPa and a shear modulus of 49.4 GPa."]}, "run_times": {"this_calculation": ["r²SCAN relaxation in a fixed cell for the elastic constants, 13 runs (26 atoms, 64 k-points): from 12 s (5 steps) to 52 s (6 steps) on 16 vCPUs, summing to 6.1 min.", "HSE06 relaxation in a fixed cell for the elastic constants, 12 runs (26 atoms, 18 k-points): from 13 s to 82 s (both of those: 3 steps) on 16 vCPUs, summing to 5.2 min.", "r²SCAN single point for the elastic constants, 12 runs (26 atoms, 18 k-points): 5 to 6 s each on 4 vCPUs (AMD EPYC), summing to 68 s.", "r²SCAN single point for the elastic constants, 12 runs (26 atoms, 64 k-points): 5 to 14 s each on 16 vCPUs, summing to 1.7 min.", "Together these used 3.6 vCPU-hours."]}}